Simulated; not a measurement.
{"formula": "CeB4", "space_group": "P4/mbm", "property": "magnetocrystalline anisotropy and orbital moments", "method": {"name": "r²SCAN with spin–orbit coupling, by second variation with a local stand-in for r²SCAN's exchange–correlation kernel in the spins' response", "program": "dft", "known_error": "Our tests hardly cover such a crystal, and so don't give its error."}, "notes": ["None of the figures below is given as a value, since its Ce has a 4f moment, which semilocal functionals spread into a band, so that in our tests on CeRh₃B₂ and CePd₂Al₃, of three such metals, PBE's easy direction was wrong.", "The finest k-mesh has 2,000 points, with 121 empty bands and a smearing of 0.1 eV.", "The remaining notes are on the crystal's structure and ground state.", "r²SCAN leaves the 4f electron of trivalent Ce at the Fermi level, which can make an insulator a metal. A partly filled 4f shell has several states in r²SCAN, and a calculation can end in one that is up to 0.1 eV per atom above the lowest."], "caution": "The crystal's structure or ground state is in some doubt; see the notes after the results.", "values": {"anisotropy_constant_MJ_per_m3": null}, "structure": {"cell": {"a": 7.178, "c": 4.076}, "sites": [["Ce", "4g", 0.1866, 0.6866, 0], ["B", "4e", 0, 0, 0.2021], ["B", "4h", 0.4116, 0.9116, 0.5], ["B", "8j", 0.0386, 0.1756, 0.5]], "relaxed_in": "r²SCAN", "starting_structure": "a measured one from the Crystallography Open Database"}, "ground_state": {"method": "r²SCAN", "program": "dft", "energy_above_hull_meV_per_atom": 0, "magnetic_order": "ferromagnetic", "kind_of_order_is_decided_in_this_method": false}, "notes_on_the_results": {"notes": ["Spin–orbit coupling is added to the collinear state by second variation. In r²SCAN the spin moments within atomic spheres are Ce 0.22 μB. The net spin moment gives μ₀M = 0.06 T.", "The easy axis comes out as c. Spins at right angles to it, along a, cost 0.0192 meV per magnetic atom more, so K = 0.059 MJ/m³, to within about 0.072 from the k-points and their smearing.", "Orbital moments within atomic spheres, in second variation, with the spins along c and then along a, and positive where parallel to the atom's spin: Ce −0.101 and −0.106 μB.", "The remaining notes are on the crystal's structure and ground state.", "The magnetic order is undecided, since the lowest states are too close to rank with confidence. DFT often gives a metal weak moments that the real one lacks, so this one's may not be real."]}, "run_times": {"this_property": ["r²SCAN single point with force-theorem magnetic anisotropy, 2 runs (20 atoms, 250 k-points, spin-polarised): 49 s and 2.0 min (2,000-point k-mesh for the non-self-consistent bands) on 16 vCPUs (AMD EPYC).", "pymatgen, Ewald sums of magnetic dipoles: 1 s on 4 vCPUs (AMD EPYC).", "Together these used 45 vCPU-minutes."]}}